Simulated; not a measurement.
{"formula": "Ba2Ag3In2", "space_group": "Cmcm", "property": "electric field gradients and quadrupole couplings", "method": {"name": "r²SCAN", "program": "dft", "known_error": "In our tests on 74 crystals, 83 quadrupole couplings of various elements lay typically 10% from the measured ones, and within 25% four times in five, though small ones can be far off."}, "notes": ["The gradients are for atoms at rest. Vzz is the tensor's principal value of largest size. A coupling is the size of eQVzz/h, for the isotope's tabulated quadrupole moment Q (Stone, IAEA, INDC(NDS)-0833, 2021). A site's number counts its element's sites in the structure's order.", "Spin–orbit coupling is left out, which can move the gradients at and beside In. In our tests it moved some heavy elements' by next to nothing, and Bi's in Bi₂Se₃ by over half."], "caution": "Some of these results are doubtful; see the notes after them.", "values": {"sites": {"Ba1": {"Vzz_1e21_V_per_m2": 2.52, "asymmetry": 0.22, "isotope": "137Ba", "quadrupole_coupling_size_MHz": 14.4, "highest_NQR_line_MHz": 7.24}, "Ba2": {"Vzz_1e21_V_per_m2": -6.15, "asymmetry": 0.4, "isotope": "137Ba", "quadrupole_coupling_size_MHz": 35.1, "highest_NQR_line_MHz": 18.0}, "Ag1": {"Vzz_1e21_V_per_m2": 8.58, "asymmetry": 0.38}, "Ag2": {"Vzz_1e21_V_per_m2": 11.5, "asymmetry": 0.71}, "In": {"Vzz_1e21_V_per_m2": -5.91, "asymmetry": 0.76, "Vzz_axis": "at 54° to its shortest bond (to Ag)", "isotope": "115In", "quadrupole_coupling_size_MHz": 110, "highest_NQR_line_MHz": 17.5}}}, "structure": {"cell": {"a": 4.732, "b": 21.049, "c": 8.118}, "sites": [["Ba", "4c", 0, 0.0616, 0.25], ["Ba", "4c", 0, 0.85, 0.25], ["Ag", "4c", 0, 0.2273, 0.25], ["Ag", "8f", 0, 0.4412, 0.0722], ["In", "8f", 0, 0.3065, 0.5589]], "relaxed_in": "r²SCAN", "starting_structure": "a calculated one from the Alexandria database"}, "ground_state": {"method": "r²SCAN", "program": "dft", "energy_above_hull_meV_per_atom": 47, "magnetic_order": "none"}, "notes_on_the_results": {"notes": ["By Löwdin's projections, In's p orbital along the axis of Vzz holds 0.81 electrons, and the two across it 0.73 each on average. These counts move charge from anions to cations, so they compare only between sites with like neighbours, and to about 0.03 electron. In our tests an imbalance of under 0.2 electron followed the gradient poorly.", "At Ba1, Ba2, Ag1 and Ag2, a coarser mesh of k-points may change the gradient by up to a quarter, or by 0.04 × 10²¹ V/m² where it is small."]}, "run_times": {"this_property": ["r²SCAN single point with electric field gradients, 2 runs (14 atoms): 14 s (240 k-points) and 25 s (450 k-points) on 16 vCPUs (AMD EPYC).", "r²SCAN single point (14 atoms, 240 k-points): 18 s on 16 vCPUs (AMD EPYC).", "Together these used 15 vCPU-minutes."]}}